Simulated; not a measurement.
{"material": "amorphous Si₅₈Ca₃₇Al₅ oxynitride with 44% N", "nominal_atomic_percent": {"Al": 2.16, "Ca": 15.98, "N": 25.0, "O": 31.82, "Si": 25.05}, "how_its_cells_were_made": "The learned potential PET-MAD-S 1.6 cooled 6 melts of about 102 atoms (starting temperature 3900 to 4500 K) at 86 to 98 K/ps, with its pressure corrected to DFT's, to 45% of their starting temperature, and then to 300 K in a few ps. VASP, in r²SCAN+rVV10 without spin, then relaxed each glass's atoms and volume at 0 K. Springs kept the hot anions from pairing. So fast a quench leaves more disorder than a real glass has, and the composition may really crystallise or unmix.", "cell": "Number 2 of 6. One cell's values scatter about the glass's.", "atoms_in_the_cell": {"Al": 2, "Ca": 16, "N": 26, "O": 32, "Si": 26}, "structure": {"method": "A learned potential's quench, last relaxed in r²SCAN+rVV10 by our DFT code.", "cubic_cell_side_angstrom": 10.872, "positions_angstrom": {"Al": [[7.16, 8.36, 1.24], [6.75, 5.45, 0.81]], "Ca": [[7.7, 0.39, 3.5], [1.46, 6.25, 0.18], [9.04, 3.23, 2.78], [0.89, 2.0, 4.32], [3.45, 6.5, 2.74], [0.85, 3.03, 0.45], [7.41, 5.21, 8.0], [10.46, 8.52, 3.72], [2.65, 8.54, 8.32], [1.74, 1.22, 8.63], [5.89, 3.61, 4.99], [5.91, 9.96, 9.57], [7.37, 6.48, 4.17], [5.76, 0.19, 6.72], [2.37, 4.77, 8.06], [9.62, 8.83, 9.7]], "N": [[9.79, 8.65, 6.4], [1.73, 8.73, 6.12], [8.74, 3.36, 9.2], [4.04, 1.45, 7.62], [0.75, 6.54, 7.29], [4.51, 10.57, 0.32], [6.67, 2.63, 7.33], [9.75, 0.6, 0.06], [7.77, 9.48, 0.03], [7.32, 8.78, 4.67], [4.72, 2.55, 0.97], [10.78, 4.22, 4.2], [5.78, 8.82, 2.38], [9.44, 1.69, 7.55], [4.24, 8.32, 4.7], [7.33, 0.81, 9.36], [3.16, 0.52, 2.5], [7.83, 6.7, 1.7], [3.03, 8.51, 1.55], [5.5, 10.86, 4.33], [1.48, 6.65, 4.34], [4.93, 5.47, 0.44], [9.87, 4.7, 0.71], [7.36, 3.69, 0.97], [4.2, 3.87, 6.78], [6.03, 6.71, 6.32]], "O": [[2.44, 1.47, 10.8], [1.7, 9.42, 3.63], [2.72, 4.22, 10.47], [3.22, 6.83, 9.61], [3.24, 6.53, 6.42], [0.02, 1.76, 2.22], [10.23, 6.45, 2.77], [9.8, 4.21, 6.87], [3.87, 2.21, 4.69], [5.29, 8.07, 0.07], [0.02, 0.11, 5.88], [3.06, 10.82, 5.16], [5.07, 3.62, 9.36], [7.23, 8.87, 7.48], [9.36, 1.79, 4.68], [5.79, 6.84, 8.88], [7.23, 1.01, 1.23], [1.76, 2.45, 6.4], [0.62, 3.27, 8.84], [9.42, 6.29, 5.57], [1.63, 5.16, 2.15], [10.33, 7.37, 0.35], [6.56, 2.46, 3.15], [9.02, 6.83, 8.23], [9.61, 10.33, 2.7], [0.91, 10.23, 1.29], [7.66, 5.51, 10.18], [8.09, 4.37, 4.69], [8.19, 10.81, 6.06], [4.93, 5.69, 4.21], [0.71, 9.87, 8.27], [4.76, 8.97, 7.74]], "Si": [[4.01, 0.7, 4.02], [2.77, 9.25, 4.89], [4.6, 6.71, 5.46], [1.69, 6.95, 5.95], [5.07, 2.87, 7.89], [5.72, 9.19, 4.05], [3.36, 2.45, 6.33], [8.13, 9.15, 6.1], [0.34, 9.6, 6.72], [9.5, 6.3, 1.26], [9.58, 4.64, 5.3], [5.9, 7.82, 7.55], [10.07, 3.18, 8.12], [4.55, 9.13, 1.18], [8.1, 0.29, 10.81], [4.73, 6.73, 10.16], [8.53, 4.19, 10.65], [10.0, 6.95, 7.0], [9.47, 0.98, 6.05], [4.28, 3.9, 10.79], [3.72, 1.08, 0.85], [0.65, 5.52, 3.41], [2.23, 9.89, 2.14], [6.39, 2.42, 1.53], [7.88, 2.02, 8.4], [10.44, 0.31, 1.55]]}}, "density": {"method": "The volume that VASP's r²SCAN+rVV10 gave after the learned potential's quench.", "known_error": "It was 4% from the measured density (root mean square) in 45 oxide glasses and dense films.", "g_per_cm3": 2.97}, "thermal_conductivity": {"method": "Calculated by the harmonic theory of Allen and Feldman, in r²SCAN+rVV10 without spin, by our plane-wave PAW DFT code. That relaxed the cell's atoms again at its volume, to 0.003 eV/Å, and found its force constants by perturbation theory, at 500 eV and Γ. They were interpolated to 4×4×4 wavevectors, with the long-ranged forces of the Born charges. A mode's diffusivity sums its couplings to the others by the heat flux, and we gave that sum's delta function a Gaussian's standard deviation of 1.4 meV, which is four spacings of the lower half of the modes. The modes have Bose–Einstein statistics, and the structure is frozen at every temperature. Anharmonicity, the long free paths of sound waves, any electrons' heat and a film's interfaces are left out.", "known_error": "It usually reads low, and it failed its check on films. For about 55 bulk oxide glasses at room temperature, it gave a median 0.8 of the measured value, and 0.65 to 1.1 for eight in ten. About a quarter of those were measured as diffusivities, which we multiplied by our own heat capacities. For 19 oxide and nitride films the median was 0.8 too, but that range was 0.5 to 1.6, and it predicted the changes between one laboratory's films no better than assuming none. In–Zn and In–Ga–Zn oxides read 0.45 to 0.75, and no oxide of Hf or Zr could be checked. Other temperatures are nearly unchecked, and the cold values can be much lower still, as Si₃N₄'s was at 100 K.", "at_300_k_w_per_m_k": 0.955, "along_x_y_and_z_at_300_k_w_per_m_k": [0.993, 0.94, 0.932], "by_temperature_w_per_m_k": {"100 K": 0.464, "150 K": 0.656, "200 K": 0.789, "250 K": 0.884, "300 K": 0.955, "400 K": 1.05, "500 K": 1.11, "600 K": 1.14}}, "dielectric_response": {"method": "Perturbation theory in r²SCAN+rVV10 by our DFT code, on a shifted 2×2×2 mesh, with the ions' part from the harmonic modes at Γ. One soft mode can dominate that part in a cell.", "known_error": "These weren't themselves checked against measurements. In 356 oxide cells both constants were a median 2% above those of a method in VASP, whose static constant erred by about 25% against measured oxides. That one was 1.6 to 1.8 times too high for five of nine films with much La or Zr, and only 0.4 to 0.6 of the four highest measured constants, those of Nb₂O₅, SrTa₂O₆, LaLuO₃ and a bismuth borate.", "electronic_dielectric_constant": 3.36, "static_dielectric_constant": 12.0, "mean_born_charges_e": {"Al": 2.42, "Ca": 2.41, "N": -2.29, "O": -1.98, "Si": 3.06}}, "run_times": ["r²SCAN+rVV10 relaxation, perturbation theory with a field and Allen–Feldman sums in our DFT code (102 atoms): 460 s on 16 vCPUs (AMD EPYC)."]}